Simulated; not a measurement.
{"formula": "Ti3Ru4Zn", "space_group": "R-3m", "property": "surface energy and work function", "of": {"face": "(0 1 -1 2)", "termination": "half a plane of Ti, with 2 Ru at 0.93 Å beneath it as cut"}, "method": {"name": "r²SCAN on a slab", "program": "dft", "known_error": "In our r²SCAN tests, work functions were 0.2 eV too low on average and up to 0.7 (37 faces of 16 crystals), and five elements' mean surface energies within 21% of measurement; compounds' are untested."}, "notes": ["The surface stress is rough: in our test on one face of a metal, it went from 0.8 to 1.9 N/m with the mesh and the thickness.", "The cut leaves half of one plane on each side, and a face that ends in a whole plane can have very different values.", "The cut breaks 31.3 Ti–Ru (2.58 to 2.69 Å), 18.8 Ru–Ru (3.01 to 3.13 Å), 12.5 Ti–Zn (2.98 Å), 6.3 Ru–Zn (2.67 Å) and 6.3 Ti–Ti (3.11 Å) bonds per nm², for the two new faces together.", "The slab is bare and stoichiometric. A learned potential (PET-OMat) chose its cut and starting positions, from which r²SCAN relaxed it. A reconstruction may have been missed, and no other thickness was tried."], "structure": {"cell": {"a": 4.319, "c": 20.926}, "sites": [["Ti", "3a", 0, 0, 0], ["Ti", "6c", 0, 0, 0.2447], ["Ru", "6c", 0, 0, 0.1216], ["Ru", "6c", 0, 0, 0.3742], ["Zn", "3b", 0, 0, 0.5]], "relaxed_in": "r²SCAN", "starting_structure": "a guess, made by putting other elements into another crystal's structure, and relaxing or resizing it with learned potentials", "slab": {"atoms": 24, "thickness_A": 10.6, "surface_cell": {"a": 4.32, "b": 7.41, "gamma": 90.0}}}, "values": {"surface_energy_J_per_m2": 2.78, "work_function_eV": 3.68, "tensile_surface_stress_averaged_over_directions_N_per_m": 1.7, "outer_atoms_move_out_from_slab_middle_A": {"Ti": -0.29}}, "ground_state": {"method": "r²SCAN", "program": "dft", "energy_above_hull_meV_per_atom": 4, "magnetic_order": "none"}, "notes_on_the_results": {"notes": ["Another cut of this face gives 2.91 J/m², as the mean of its two sides.", "Another cut of this face gives 2.78 J/m², as the mean of its two sides."]}, "run_times": {"this_property": ["The learned potential PET-OMat, first guess at the structure, which DFT may not use (8 atoms): 8 s on 4 vCPUs (AMD EPYC).", "The learned potential PET-OMat, screening and relaxations of candidate slabs, 4 runs (at most 112 atoms): from 34 s (1 face) to 1.9 min (15 faces) on 16 vCPUs, summing to 3.9 min.", "r²SCAN relaxation in a fixed cell, 7 runs (cell with vacuum): from 15 s (16 atoms, 81 k-points, 5 steps) to 77 s (48 atoms, 27 k-points, 5 steps) on 16 vCPUs, summing to 5.5 min.", "r²SCAN single point, 2 runs: 72 s (16 atoms, 169 k-points, cell with vacuum) and 90 s (8 atoms, 1,690 k-points) on 4 vCPUs (Intel Xeon).", "r²SCAN single point, 10 runs: from 24 s (8 atoms, 1,872 k-points) to 2.0 min (16 atoms, 1,040 k-points) on 16 vCPUs, summing to 7.4 min.", "Together these used 4.7 vCPU-hours.", "These runs were for 7 cuts of its faces together."]}}